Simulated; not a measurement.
{"formula": "KIn3Cr2O8(OH)6", "space_group": "R-3m", "property": "effective masses", "method": {"name": "r²SCAN without spin–orbit coupling or phonons, as the bare bands' conductivity masses, averaged over each edge's carriers at 300 K", "program": "The DFT code and BoltzTraP2 26.3.1"}, "notes": ["A carrier's mass is the harmonic mean over directions.", "The distance to the next band is the least at one k-point, among the states within 0.1 eV of the edge.", "Coordinates of k are in the reciprocal axes of the conventional cell.", "The remaining notes are on the crystal's structure and ground state.", "In a chromate or an alkali metal's vanadate, the gap in r²SCAN can be too wide, as four were by 15 to 23% in our tests."], "caution": "Some of these results are doubtful; see the notes after them.", "values": {"electron_mass_mₑ": 7.1, "electron_masses_by_direction_mₑ": {"in the ab plane": 8.8, "along c": 5.1}, "electron_density_of_states_mass_mₑ": 14, "effective_density_of_conduction_states_at_300_K_per_cm3": 1.3e+21, "conduction_bottom_at": "near k = (0, 0.2, 0.1)", "distance_to_the_next_conduction_band_eV": 0.0, "hole_mass_mₑ": 1.2, "hole_masses_by_direction_mₑ": {"in the ab plane": 0.84, "along c": 24}, "hole_density_of_states_mass_mₑ": 2.1, "effective_density_of_valence_states_at_300_K_per_cm3": 7.7e+19, "valence_top_at": "Γ", "distance_to_the_next_valence_band_eV": 0.13}, "structure": {"cell": {"a": 7.824, "c": 17.673}, "sites": [["K", "3a", 0, 0, 0], ["In", "9d", 0.5, 0, 0.5], ["Cr", "6c", 0, 0, 0.3169], ["O", "6c", 0, 0, 0.4087], ["O", "18h", 0.1139, 0.8861, 0.7157], ["O", "18h", 0.127, 0.873, 0.1327], ["H", "18h", 0.1385, 0.8615, 0.5519]], "relaxed_in": "r²SCAN", "starting_structure": "a calculated one from the Materials Cloud three-dimensional crystals database, as copied in the data set Massive Atomic Diversity"}, "ground_state": {"method": "r²SCAN", "program": "dft", "energy_above_hull_meV_per_atom": 0, "magnetic_order": "none"}, "notes_on_the_results": {"notes": ["The conduction band comes within 0.02 eV of its bottom at Γ too."], "on_the_method": {"known_error": "We have no test on bands as narrow as its electrons', whose masses depend strongly on the functional, and whose real carriers often hop as small polarons, while in our tests the holes' masses of nine semiconductors were 13% off HSE06's."}}, "run_times": {"this_property": ["r²SCAN single point with band energies, 4 runs (26 atoms, 3×3×3 k-mesh): from 8 s (bands at 31 k-points) to 26 s (bands at 320 k-points) on 16 vCPUs (AMD EPYC), summing to 63 s.", "r²SCAN single point with band energies, 2 runs (26 atoms, 3×3×3 k-mesh): 9 s (bands at 1 k-point) and 10 s (bands at 9 k-points) on 4 vCPUs (AMD EPYC).", "BoltzTraP2, band interpolation and Boltzmann transport (26 atoms, 9 bands, 75 irreducible k-points): 7 s on 4 vCPUs (AMD EPYC).", "Together these used 19 vCPU-minutes."]}}